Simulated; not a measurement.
{"formula": "ZrCuGa", "space_group": "P6_3/mmc", "property": "plasma frequency and Fermi velocity", "method": {"name": "r²SCAN", "program": "The DFT code and BoltzTraP2 26.3.1", "known_error": "In our tests on 28 metals, its plasma frequencies missed the measured ones by 13% in the median and were mostly too high, most of all in the magnets Fe and FeSn, at 1.7 and 2.6 times the measured."}, "notes": ["BoltzTraP2 interpolated the bands from 189 irreducible k-points. The sums over the Fermi surface are at 300 K, without spin–orbit coupling. The plasma frequency is Drude's, unscreened. All electrons are taken to have one mean free path λ, which isn't calculated. Correlations that make electrons heavier are left out.", "The remaining notes are on the crystal's structure and ground state.", "A crystal with this formula and space group has been made, but this one began from another, predicted structure, and needn't have the same arrangement of atoms."], "values": {"plasma_frequency_eV": 3.18, "rms_fermi_velocity_1e5_m_per_s": 5.4, "resistivity_times_mean_free_path_1e-16_ohm_m2": 27.8, "lowest_plasma_frequency_eV": 2.86, "highest_plasma_frequency_eV": 3.33, "resistivity_times_mean_free_path_along_best_axis_1e-16_ohm_m2": 25.6, "resistivity_times_mean_free_path_along_worst_axis_1e-16_ohm_m2": 33.3}, "structure": {"cell": {"a": 4.461, "c": 5.637}, "sites": [["Zr", "2c", "1/3", "2/3", 0.25], ["Cu", "2d", "1/3", "2/3", 0.75], ["Ga", "2a", 0, 0, 0]], "relaxed_in": "r²SCAN", "starting_structure": "a calculated one from the Alexandria database"}, "ground_state": {"method": "r²SCAN", "program": "dft", "energy_above_hull_meV_per_atom": 115, "magnetic_order": "none"}, "notes_on_the_results": {"notes": ["The plasma frequency is 3.33 eV in the ab plane and 2.86 along c, with a root mean square of 3.18. On their own k-mesh, these sums have 0.21 states per eV and atom at the Fermi level.", "The resistivity times λ is 25.6 × 10⁻¹⁶ Ω m² in the ab plane and 33.3 along c, with a harmonic mean of 27.8.", "The remaining notes are on the crystal's structure and ground state.", "The crystal lies 115 meV per atom above another structure of this formula, one built by analogy with a form of ZrAuGa, in space group P-6m2."]}, "run_times": {"this_property": ["r²SCAN single point with band energies, 3 runs (6 atoms, 567 k-points): from 12 s (bands at 80 k-points) to 32 s (bands at 320 k-points) on 4 vCPUs (Intel Xeon), summing to 57 s.", "BoltzTraP2, band interpolation and Boltzmann transport, 2 runs (6 atoms): 5 s (3 bands, 80 irreducible k-points) and 6 s (4 bands, 189 irreducible k-points) on 4 vCPUs (Intel Xeon).", "Together these used 4.5 vCPU-minutes."]}}